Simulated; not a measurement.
{"formula": "BaAg2O2", "space_group": "I4_1/amd", "property": "point defect", "of": {"defect": "Cl on O's site"}, "method": {"name": "r²SCAN supercell at one k-point, searched from several starting structures in PBEsol, relaxed in VASP, given its energies by single points in our DFT code, corrected for its size, and set against HSE06's band edges", "program": "VASP 6.6.1 for the supercells' structures, with our DFT code for their energies, our DFT code for the band edges and the permittivity, and pydefect 0.10.1 for the correction", "known_error": "Twenty donors' levels were 0.15 eV from measured ones on average, but the seven deeper than 0.1 eV were 0.4 off and the worst 1.4; formation energies were 0.5 eV off for Schottky and Frenkel pairs, nearly all in halides, and a like calculation of neutral oxygen vacancies was 0.8 eV off. All those tests but the oxygen vacancies' had VASP's energies for the supercells, and not our DFT code's. The cells weren't relaxed again in our DFT code, which would usually change the energies only slightly."}, "notes": ["Charges from +1 to −1 were calculated, in a supercell of 50 atoms whose images lie 10.7 Å apart. There, at one mean-value k-point, away from Γ, VASP relaxed ten defect structures with PBEsol, and then, with r²SCAN, the best at each charge that the defect held. A relaxation stops, often at its first step in the second functional, once it is predicted to gain under 4 meV more in the first or 8 meV in the second, and that gain is counted. One that runs out of steps may have up to 50 meV left. The size correction (after Kumagai and Oba) uses a static permittivity of 10.4 to 19.9 by axis.", "The remaining notes are on the crystal's structure and ground state.", "r²SCAN puts Cu's and Ag's filled d levels too high, so such a compound's gap is typically 0.8 to 1.5 eV too narrow, and can close."], "caution": "Some of these results are doubtful; see the notes after them.", "structure": {"origin_choice": 2, "cell": {"a": 5.856, "c": 10.813}, "sites": [["Ag", "8c", 0, 0, 0], ["Ba", "4b", 0, 0.25, 0.375], ["O", "8e", 0, 0.25, 0.1363]], "relaxed_in": "r²SCAN", "starting_structure": "a calculated one from the Materials Project"}, "values": {"host_band_gap_eV": 3.06, "stable_charges": [1, -1], "further_charges_may_be_stable": true, "transition_levels": [{"charges": "+1/-1", "above_valence_band_eV": 2.35, "below_conduction_band_eV": 0.7}], "formation_energy_with_fermi_level_at_valence_band_top_eV": {"+1": 0.65, "-1": 5.36}, "formation_energy_with_fermi_level_in_mid_gap_eV": 2.18, "growth_for_these_energies": {"chemical_potentials_from_elements_at_0_K_eV": {"Cl": -2.06, "O": -0.7}, "in_equilibrium_with": ["the phases into which the crystal would decompose, in its place", "elemental Ag", "solid BaAgO₂ from the Materials Project", "solid Ba₂AgO₃ (structure by analogy)", "solid Ba₂AgO₂Cl₂ from Alexandria"]}}, "ground_state": {"method": "r²SCAN", "program": "our DFT code", "energy_above_hull_meV_per_atom": 17, "magnetic_order": "none"}, "notes_on_the_results": {"notes": ["Aligned by the mean electrostatic potential, HSE06's valence-band top lies 0.65 eV below r²SCAN's, and its conduction-band bottom 0.27 eV above r²SCAN's, whose gap is 2.13 eV with the supercell's settings. Unless it is said below, a deep level stays put while those edges move, so its depth changes by that edge's shift.", "The formation energies and levels are from single points in our DFT code with r²SCAN, at the same k-point, on the structures that VASP relaxed: the perfect cell's and the defect's at charges of +1, 0 and −1. The elements' energies are our DFT code's too, as the chemical potentials are. The structures, the spins, the orbitals that decide which states count and the trapped electron's binding are VASP's. So are r²SCAN's own gap and band edges above.", "The level (+1/−1) is where those two charges cross, but the charge 0 may be stable between them, since the search for a trapped electron found only one that has at most a quarter of its orbital on any one atom, and whose depth this method can't give. The charge of −1 may not be stable at all, since the state at a charge of 0 may lie lower.", "At a charge of +1, it has 2 Ag at 2.42 Å and 3 Ba at 2.94 to 3.19 Å, where O had 2 Ag at 2.08 Å and 3 Ba at 2.58 to 2.93 Å, and 2 Ag atoms have moved 0.7 Å away from the defect's site. At a charge of −1, it has 3 Ag at 2.66 to 2.88 Å and 3 Ba at 2.93 to 3.16 Å, where O had 2 Ag at 2.08 Å and 3 Ba at 2.58 to 2.93 Å (of which 1 Ag is now 3.50 Å away), and lies 1.0 Å off the site, and 2 Ag atoms have moved 1.0 to 1.1 Å away from the defect's site.", "By these energies the crystal can't form from O₂ at 1000 K and 1 bar (−1.10 eV for O), so, of the growths that its competing phases allow, the one that needs the least of that gas is taken, whether or not it is the best. These energies put the crystal 17 meV per atom above its competing phases of other formulas, which is within the functional's error, so it is taken as level with them, which narrows the chemical potentials' range or fixes them.", "These further numbers aren't settled. A state at a charge of 0 isn't counted, since a carrier might trap itself more deeply. If it is counted, then by r²SCAN's own states, at +1, 0 and −1, the metastable (+1/0) lies 0.69 eV below the conduction-band bottom. At a charge of 0 the search for a trapped electron found one that is bound by 0.93 eV, but only 14% of it lies on its leading atom. The distortion that traps the electron costs 0.58 eV, so that its light would peak at 1.55 eV.", "The supercell's shape and volume were held, and the strain around this Cl reaches its images, so the formation energies may be too high or too low.", "Only the nearest neighbours are listed, so longer bonds may be left out. HSE06 often makes so wide a gap too narrow, by a few tenths of an eV or, in the widest, by over 2 eV, so levels may lie further from one edge or both than is given, and one just inside the true gap may be missed. The edges' error also passes into the formation energies of charged states, and of those with a shallow or localised carrier."]}, "run_times": {"this_property": ["Our DFT code, r²SCAN single point, 5 runs: from 5 s (10 atoms, 75 k-points) to 75 s (50 atoms, 1 k-point, spin-polarised) on 4 vCPUs (Intel Xeon), summing to 3.5 min.", "Our DFT code, HSE06 single point (10 atoms, 75 k-points): 20 s on 16 vCPUs (AMD EPYC).", "Our DFT code, r²SCAN single point with band energies (10 atoms, 5×5×5 k-mesh, bands at 4 k-points): 8 s on 4 vCPUs (AMD EPYC).", "Our DFT code, r²SCAN DFPT Γ-point phonons, permittivity and Born charges with their ground state (10 atoms, 75 k-points, further k-points of its own for the field's response): 18 s on 16 vCPUs (AMD EPYC).", "pydefect, finite-size charge corrections, 14 runs: 2 to 3 s each on 4 vCPUs (AMD EPYC), summing to 39 s.", "Its runs, timed or not, include those on the perfect crystal, and any on an element, but not those behind its hull of competing phases."]}}